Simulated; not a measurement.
{"formula": "BaBr2", "space_group": "Pnma", "property": "an insulator's gap by self-consistent GW, the same whatever the starting functional", "method": {"name": "QSGW, starting from the crystal as relaxed in r²SCAN+rVV10", "program": "VASP 6.6.1; our DFT code", "as_run": ["QSGW, by VASP on top of our DFT code's G₀W₀, on the structure that r²SCAN+rVV10 relaxed in our DFT code, without spin–orbit coupling or phonons. Starting from HSE06, the levels and orbitals are iterated in both G and the screening."], "by_quantity": ["band gap, least direct gap: QSGW"], "in_general": "Quasiparticle self-consistent GW iterates the levels and orbitals until they reproduce themselves, so it doesn't depend on the starting functional. Its screening lacks the attraction between electrons and holes and is too weak, so its gaps were 0.55 eV wider than measured ones on average over 154 crystals (Großmann and colleagues, 2025). Spin–orbit coupling and phonons, which both narrow gaps, are left out. Our DFT code calculates the first step and VASP the further cycles. Our own scripts extrapolate the first step in plane waves and k-points, add the cycles' change, corrected for their coarse mesh, and interpolate onto denser bands."}, "notes": ["QSGW, by VASP on top of our DFT code's G₀W₀, on the structure that r²SCAN+rVV10 relaxed in our DFT code, without spin–orbit coupling or phonons. Starting from HSE06, the levels and orbitals are iterated in both G and the screening."], "caution": "Some of these results are doubtful; see the notes after them.", "values": {"band_gap_by_QSGW_in_eV": 7.67, "least_direct_gap_by_QSGW_in_eV": 7.67}, "structure": {"cell": {"a": 8.232, "b": 4.932, "c": 9.921}, "sites": [["Ba", "4c", 0.2487, 0.25, 0.1199], ["Br", "4c", 0.0292, 0.25, 0.8294], ["Br", "4c", 0.1438, 0.25, 0.4312]], "relaxed_in": "r²SCAN+rVV10", "starting_structure": "a measured one from the Crystallography Open Database"}, "notes_on_the_results": {"notes": ["Band gap by QSGW: 7.67 eV, direct, at Γ. Other k-points, in another valley or along a flat band, lie so near an edge in energy that whether the gap is direct is too close to tell.", "Between the two edge states HSE06 gives a gap of 5.34 eV, one step of GW from it gives 7.00 and QSGW gives 7.67."], "on_the_method": {"caveats": ["The numerical error is about ±0.11 eV, its largest part from the first step's extrapolations."], "uncertainty_of_the_calculation": {"band gap": "0.11 eV"}}}, "run_times": {"this_calculation": ["Our DFT code, G₀W₀@HSE06 quasiparticle energies with their ground state (12 atoms, 8 k-points, 963 bands, 100 eV screening cutoff): 1.8 h on 4 vCPUs (AMD EPYC).", "Our DFT code, G₀W₀@HSE06 quasiparticle energies with their ground state (12 atoms, 16 k-points, 963 bands, 100 eV screening cutoff): 10 min on 16 vCPUs (AMD EPYC).", "Our DFT code, G₀W₀@r²SCAN quasiparticle energies with their ground state, 2 runs (12 atoms, 2 k-points): 74 s (963 bands, 100 eV screening cutoff) and 2.2 min (1,072 bands, 105 eV screening cutoff) on 4 vCPUs (AMD EPYC).", "Our DFT code, G₀W₀@r²SCAN quasiparticle energies with their ground state (12 atoms, 2 k-points, 2,027 bands, 165 eV screening cutoff): 3.8 min on 16 vCPUs (Intel Xeon).", "Our DFT code, G₀W₀@r²SCAN quasiparticle energies with their ground state (12 atoms, 2 k-points, 3,923 bands, 260 eV screening cutoff): 10 min on 60 vCPUs (AMD EPYC).", "Our DFT code, r²SCAN+rVV10 single point with band energies, 2 runs (12 atoms, 24 k-points): 13 s (bands at 2 k-points) and 15 s (bands at 1 k-point) on 4 vCPUs (AMD EPYC)."]}}